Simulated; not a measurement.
{"step": "TiF* → Ti* + F*", "face": "γ-TiAl(110)", "about": "Part of a network of reactions for the thermal atomic layer deposition of TiAl on itself. The slab was cut from the crystal at rev-vdW-DF2's lattice (a = 2.808, c = 4.064 Å), and is 8.4 Å thick, with its lowest 57% of atoms held and Al outermost. Its indices are those of the usual four-atom cell, whose a is √2 times that one. In rev-vdW-DF2 it had the lowest surface energy, by only 1 to 3%, of 8 endings of 5 low-index faces that aren't polar, each in its smallest cell, at chemical potentials midway between those of the film's equilibria with its two neighbouring solids. In rev-vdW-DF2's tests of this slab with Cl, CO and an adatom, a finer k-mesh than the energies' moved an energy of adsorption by up to 0.02 eV (1.3%), a wider cell (where the site was the same) by 0.02 eV (1.4%), and more held layers by 0.09 eV (6.0%), where the percentages are of those energies' mean size. The film is taken to be this form of the crystal, though it may grow in another, or be amorphous. The clean slab has no moment in rev-vdW-DF2, but r²SCAN+rVV10 has a magnetic state that is 5 meV an atom lower, which isn't used.", "method": "Plane-wave PAW DFT in our DFT code. rev-vdW-DF2 made the structures and vibrations, from starts that learned potentials proposed, and r²SCAN+rVV10, optB88-vdW and RPBE are single points on those structures. optB88-vdW is close kin to rev-vdW-DF2, so their agreement shows little, and RPBE has no dispersion, so it binds large fragments too weakly. A star marks what is adsorbed. Each fragment is alone in its cell on a clean face, where a film that grows is crowded and rough. Energies are electronic, with no zero-point energy unless they say so. The slab is Al48Ti36, with its lowest 48 atoms held, in a cell of 1.37 nm² by 22.5 Å, with a dipole correction. Its k-mesh is 2×2 shifted for structures and 3×3 for energies, which are extrapolated from a Gaussian smearing of 0.2 eV. Each energy had a search for lower electronic states. rev-vdW-DF2's also tested for a magnet, and the other methods have spin only where it found one. Wavenumbers are with the slab held still, so by the reduced mass the stretch of a bond to one of its atoms is too low, by up to about half where that atom is much the lighter. Reactants and products are each at their lowest found, and apart, from runs that aren't among those timed here. Atoms count as bonded within 1.22 times the sum of their covalent radii plus 0.1 Å, and hollows of different stacking aren't told apart.", "search": "The learned potential PET-MAD began 18 scans and 40 guesses with the bonds half made, and refined the lowest, which it also tried at 24 other places. Another learned potential climbed from 32 copies of the lowest tops. DFT tried 1 of the lowest paths, and a lower one may exist. Moves between sites and conformers are taken to be faster than the step. One calculator jumped between all these structures, which is the likely cause of any warning on its trajectory's energy.", "known_errors": ["Against 15 barriers of small molecules on Ru, Rh, Ir and NiAl, derived from measurements (three are those of functionals that match molecular beams, one of them RPBE), the mean absolute error was 0.41 eV (46% of the mean size) in rev-vdW-DF2, 0.50 (55%) in r²SCAN+rVV10, 0.35 (39%) in optB88-vdW and 0.16 (18%) in RPBE. On average rev-vdW-DF2 put the 7 from the gas 0.56 eV (77%) too low, the 5 splittings on the surface 0.29 eV (31%) too low and the 3 recombinations 0.28 eV (22%) too high. In rev-vdW-DF2, 29 differences between them of over 0.2 eV (0.87 on average) were 58% off, and 86% had the right sign. So rev-vdW-DF2 missed our pass mark (0.2 eV and 25%, with differences under 50% off and 85% right in sign). RPBE met it. Trends between faces are barely tested. No measured case had a halogen, a precursor or a large ligand, or was on Mo or a silicide.", "In all 26 whole reactions that were checked against tabulated enthalpies (of metal halides, carbonyls and RuO₄), all four methods put the way from the gaseous precursor to the film too far uphill, by a mean 1.6 to 1.9 eV a molecule (47% to 57% of the mean size). Their spread doesn't show this error, and how it's shared among the steps is unknown.", "A random 162 steps were searched again on PET-MAD alone, about three times as hard and from another seed. In rev-vdW-DF2 its top was over 0.1 eV lower (about 14% of a typical barrier) in 24, and that much higher in 11. Only 10 of the lower ones were converged saddles that lead to the products, and those were at most 0.5 eV lower.", "As a test of the program alone, VASP made r²SCAN+rVV10 single points on the same structures for 1099 steps of smaller fragments without spin. Its barriers differed from our DFT code's by a mean 0.004 eV (0.6% of their mean size), and by at most 0.03."], "outcome": "The top is a saddle that was converged on DFT's forces, with a negative curvature along its mode. DFT relaxations from its two sides gave the structures before and after it. Those could stop at 0.05 eV/Å, so either may be a shelf and no true minimum.", "top_above_the_reactants_eV": {"rev-vdW-DF2": 1.03, "r²SCAN+rVV10": 1.2, "optB88-vdW": 1.01, "RPBE": 1.14, "range": "0.19 eV, 17% of their mean size (0.19 eV without RPBE)"}, "reaction_energy_eV": {"rev-vdW-DF2": 0.75, "r²SCAN+rVV10": 0.87, "optB88-vdW": 0.73, "RPBE": 0.93, "range": "0.20 eV, 24% of their mean size (0.14 eV without RPBE)", "signs": "agree"}, "rates": {"about": "By transition-state theory, at kT/h over the highest in free energy of the top and the two sides, with no tunnelling, diffusion or count of equivalent paths. Where two fragments meet, a constant is per site, and is to be multiplied by both coverages. The adsorbate's atoms vibrate harmonically on a rigid slab, with imaginary modes and those under 50 cm⁻¹ raised to that, which understates the entropy of what is loosely bound.", "°C": [200, 300, 400], "forward": {"rev-vdW-DF2_zero_point_change_to_the_top_eV": -0.02, "rev-vdW-DF2_prefactor_over_the_top_at_300_°C_per_s": "1.3e+12", "log10_rate_constant_per_s": {"rev-vdW-DF2": [1.3, 3.2, 4.5], "r²SCAN+rVV10": [-0.5, 1.7, 3.3], "optB88-vdW": [1.6, 3.4, 4.7], "RPBE": [0.2, 2.3, 3.7], "range": [2.1, 1.7, 1.4], "range_without_RPBE": [2.1, 1.7, 1.4]}}, "backward": {"rev-vdW-DF2_zero_point_change_to_the_top_eV": -0.01, "rev-vdW-DF2_prefactor_over_the_top_at_300_°C_per_s": "6.2e+12", "log10_rate_constant_per_s": {"rev-vdW-DF2": [9.9, 10.5, 10.8], "r²SCAN+rVV10": [9.4, 10.0, 10.4], "optB88-vdW": [10.0, 10.5, 10.9], "RPBE": [10.7, 11.1, 11.4], "range": [1.3, 1.1, 1.0], "range_without_RPBE": [0.6, 0.5, 0.5]}}}, "in_rev-vdW-DF2": {"apart": {"TiF*": "Ti to 4 Al and 1 Ti", "Ti*": "Ti to 4 Al and 1 Ti", "F*": "F to 2 Al"}, "along_the_path": {"before": {"eV_against_the_top_on_the_structures_mesh": -0.99, "parting_Ti1–F2_Å": 2.0, "bonded": "Ti to 4 Al and 1 Ti; F to 1 Al"}, "top": {"eV_against_the_top_on_the_structures_mesh": 0.0, "parting_Ti1–F2_Å": 3.19, "bonded": "Ti to 4 Al and 1 Ti; F to 2 Al"}, "after": {"eV_against_the_top_on_the_structures_mesh": -0.13, "parting_Ti1–F2_Å": 3.67, "bonded": "Ti to 4 Al and 1 Ti; F to 2 Al"}}, "at_the_top": {"bonds_to_the_slab_Å": {"Ti1–Ti(s)": [2.44], "Ti1–Al(s)": [2.71, 2.75, 2.75, 2.81], "F2–Al(s)": [1.8, 2.35]}, "bader_charge_e": -0.46, "bader_charges_e": {"Ti1": 0.5, "F2": -0.96}, "work_function_eV": {"clean": 4.29, "with_it": 4.12}, "d_band_centre_of_the_bonded_atoms_when_clean_eV": 1.13, "moment_of_the_cell_μB": 0.67, "largest_move_of_a_slab_atom_Å": 0.17, "wavenumbers_cm-1": "153i 93 121 184 190 420", "structure_Å": "Ti1 0.00 0.00 1.06; F2 -1.97 2.46 1.53; Ti(s) -0.07 0.07 -1.38; Al(s) -2.21 1.44 0.07; Al(s) 2.09 1.45 0.01; Al(s) 2.12 -1.34 0.03; Al(s) -2.17 -1.34 0.03; Al(s) -2.08 4.27 0.03"}}, "doubts": ["Some of these results are doubtful; see the notes after them."], "notes_on_the_results": {"doubts": ["TiF* has a moment, but r²SCAN+rVV10 would make the whole slab a magnet. So that method ran without spin, and its energy includes rev-vdW-DF2's change with spin, of -0.01 eV.", "TiF* has a moment in RPBE that differs from rev-vdW-DF2's by over 2 μB, so that energy may include the slab's own magnetism.", "Ti* has a moment, but r²SCAN+rVV10 would make the whole slab a magnet. So that method ran without spin, and its energy includes rev-vdW-DF2's change with spin, of -0.03 eV.", "The top has a moment, but r²SCAN+rVV10 would make the whole slab a magnet. So that method ran without spin, and its energy includes rev-vdW-DF2's change with spin, of -0.05 eV."]}, "run_times": ["a search for a fragment's poses with the learned potential PET-MAD (86 atoms): 173 s on 16 vCPUs (Intel Xeon).", "a search for a step's saddles with the learned potential PET-MAD (86 atoms): 678 s on 16 vCPUs (AMD EPYC).", "rev-vdW-DF2 search for a saddle and its ends in our DFT code, with the learned potential PET-MAD choosing the steps (86 atoms): 933 s on 16 vCPUs (Intel Xeon).", "rev-vdW-DF2 relaxation of a slab in our DFT code (84 atoms): 24 s on 16 vCPUs (AMD EPYC).", "rev-vdW-DF2 single point on a slab in our DFT code, with a search for lower electronic states, 4 runs (84 to 86 atoms): 16 to 269 s each on 16 vCPUs (AMD EPYC, Intel Xeon).", "r²SCAN+rVV10 single point on a slab in our DFT code, with a search for lower electronic states, 2 runs (84 to 86 atoms): 80 to 344 s each on 16 vCPUs (AMD EPYC, Intel Xeon).", "optB88-vdW single point on a slab in our DFT code, with a search for lower electronic states, 2 runs (84 to 86 atoms): 35 to 204 s each on 16 vCPUs (AMD EPYC).", "RPBE single point on a slab in our DFT code, with a search for lower electronic states, 2 runs (84 to 86 atoms): 23 to 214 s each on 16 vCPUs (AMD EPYC).", "searches for saddles and their ends with a learned potential, and not DFT (86 atoms): 21 s on one shared H100.", "rev-vdW-DF2 force constants of an adsorbate by finite differences in our DFT code (86 atoms): 239 s on 16 vCPUs (AMD EPYC)."]}